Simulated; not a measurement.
{"formula": "AgCd2GaO4", "space_group": "I-42m", "property": "surface energy and work function", "of": {"face": "(1 0 1)", "termination": "half a plane of Ag, with O at 0.78 Å beneath it as cut"}, "method": {"name": "r²SCAN on a slab", "program": "dft"}, "notes": ["The cut leaves half of one plane on each side, and a face that ends in a whole plane can have very different values.", "The cut breaks 7.5 Ag–O (2.38 Å) and 7.5 Cd–O (2.19 Å) bonds per nm², for the two new faces together.", "The slab is bare and stoichiometric. A learned potential (PET-OMat) chose its cut and starting positions, from which r²SCAN relaxed it.", "The remaining notes are on the crystal's structure and ground state.", "r²SCAN puts Cu's and Ag's filled d levels too high, so such a compound's gap is typically 0.8 to 1.5 eV too narrow, and can close."], "caution": "Some of these results are doubtful; see the notes after them.", "structure": {"cell": {"a": 5.182, "c": 8.828}, "sites": [["Ag", "2a", 0, 0, 0], ["Cd", "4d", 0, 0.5, 0.25], ["Ga", "2b", 0, 0, 0.5], ["O", "8i", 0.2083, 0.2083, 0.382]], "relaxed_in": "r²SCAN", "starting_structure": "a calculated one, made by putting other elements into a structure from the Materials Project or the Crystallography Open Database and relaxing it with the learned potential PET-OMat", "slab": {"atoms": 48, "thickness_A": 13.4, "surface_cell": {"a": 5.18, "b": 10.24, "gamma": 90.0}}}, "values": {"surface_energy_J_per_m2": null, "work_function_eV": null}, "ground_state": {"method": "r²SCAN", "program": "dft", "energy_above_hull_meV_per_atom": 80, "magnetic_order": "none"}, "notes_on_the_results": {"notes": ["More than 3.5 Å below the face, neighbouring atoms move 0.8 Å against each other as the slab relaxes, so it may no longer be a piece of this crystal. So its figures are unreliable, and none is given as a value."], "on_the_method": {"known_error": "None applies, since it gives no value."}}, "run_times": {"this_property": ["The learned potential PET-OMat, first guess at the structure, which DFT may not use (8 atoms): 8 s on 4 vCPUs (Intel Xeon).", "The learned potential PET-OMat, screening and relaxations of candidate slabs, 3 runs (at most 112 atoms): from 88 s (1 face) to 13 min (13 faces) on 16 vCPUs (AMD EPYC), summing to 17 min.", "r²SCAN relaxation in a fixed cell, 3 runs (cell with vacuum): from 68 s (24 atoms, 49 k-points, 6 steps) to 4.8 min (48 atoms, 28 k-points, 13 steps) on 16 vCPUs (AMD EPYC), summing to 7.4 min.", "r²SCAN single point, 4 runs: from 45 s (24 atoms, 100 k-points, cell with vacuum) to 1.9 min (48 atoms, 66 k-points, cell with vacuum) on 16 vCPUs (AMD EPYC), summing to 5.0 min.", "r²SCAN single point, 2 runs (8 atoms): 69 s (1,800 k-points) and 2.2 min (1,840 k-points) on 4 vCPUs (AMD EPYC).", "r²SCAN single point with band energies, 2 runs (cell with vacuum): 63 s (24 atoms, 100 k-points, bands at 24 k-points) and 1.9 min (32 atoms, 80 k-points, bands at 22 k-points) on 16 vCPUs (AMD EPYC).", "Together these used 8.7 vCPU-hours.", "These runs were for 3 cuts of its faces together."]}}